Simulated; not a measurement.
{"formula": "KReH2Br8", "space_group": "P-1", "property": "band gap", "method": {"name": "HSE06, without phonons or spin–orbit coupling", "program": "dft", "known_error": "In our one test on a magnet of a 4d or 5d metal HSE06's gap was about 2 eV wider than the measured one, and in 44 magnetic insulators of 3d metals it missed by 0.7 eV on average."}, "notes": ["The least direct gap is taken within one spin.", "HSE06's band edges were sought on its k-mesh, at points where the ground state's bands lie at or near their edges, and where its own levels pointed to a narrower gap. So a place that symmetry doesn't fix is usually taken from those bands, and is only rough.", "HSE06 with spin–orbit coupling isn't set up here for magnets.", "Spin–orbit coupling, which is left out, may change this gap.", "Coordinates of k are in the reciprocal axes of the conventional cell.", "The remaining notes are on the crystal's structure and ground state.", "The magnetic orders were compared without spin–orbit coupling, which is strong on Re, and can change which is lowest.", "r²SCAN+rVV10 can choose the wrong magnetic order, or give one to a crystal that really has none."], "caution": "The crystal's structure or ground state is in some doubt; see the notes after the results.", "structure": {"cell": {"a": 6.36, "b": 6.414, "c": 8.983, "alpha": 74.97, "beta": 82.19, "gamma": 78.87}, "sites": [["K", "1a", 0, 0, 0], ["Re", "1b", 0, 0, 0.5], ["H", "2i", 0.4354, 0.7275, 0.2732], ["Br", "2i", 0.1342, 0.2336, 0.2492], ["Br", "2i", 0.0999, 0.25, 0.6356], ["Br", "2i", 0.3611, 0.775, 0.525], ["Br", "2i", 0.4883, 0.6999, 0.116]], "relaxed_in": "r²SCAN+rVV10", "starting_structure": "a calculated one from the Alexandria database"}, "values": {"band_gap_eV": 0.63, "gap_type": "indirect, but nearly direct", "valence_top_at": "near k = (0.11, 0.15, −0.35)", "conduction_bottom_at": "Γ", "least_direct_gap_eV": 0.66, "least_direct_gap_at": "near k = (0.01, 0.08, −0.46)", "band_gap_with_spin_orbit_eV": null}, "ground_state": {"method": "r²SCAN+rVV10", "program": "dft", "energy_above_hull_meV_per_atom": 33, "band_gap_eV": 0.05, "band_gap_with_spin_orbit_eV": 0.0, "magnetic_order": "ferromagnetic", "kind_of_order_is_decided_in_this_method": false}, "notes_on_the_results": {"notes": ["Both edges belong to the majority spin.", "The remaining notes are on the crystal's structure and ground state.", "The magnetic order is undecided, since the lowest states are too close to rank with confidence."]}, "run_times": {"this_property": ["HSE06 single point with band energies, 5 runs (12 atoms, 24 k-points, spin-polarised): from 51 s (bands at 7 k-points) to 98 s (bands at 15 k-points) on 16 vCPUs (Intel Xeon), summing to 5.7 min.", "PBEsol+U single point, 6 runs (12 atoms, 12 k-points, spin-polarised): 10 to 17 s each on 4 vCPUs (Intel Xeon), summing to 75 s.", "PBEsol+U search for the lowest filling of the orbitals (12 atoms, 12 k-points, spin-polarised, light settings): 19 s on 4 vCPUs (Intel Xeon).", "Together these used 97 vCPU-minutes."]}}